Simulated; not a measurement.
{"formula": "V12Cr", "space_group": "R-3m", "property": "plasma frequency and Fermi velocity", "method": {"name": "r²SCAN", "program": "The DFT code and BoltzTraP2 26.3.1", "known_error": "In our tests on 28 metals, its plasma frequencies missed the measured ones by 13% in the median and were mostly too high, most of all in the magnets Fe and FeSn, at 1.7 and 2.6 times the measured."}, "notes": ["BoltzTraP2 interpolated the bands from 2480 irreducible k-points. The sums over the Fermi surface are at 300 K, without spin–orbit coupling. The plasma frequency is Drude's, unscreened. All electrons are taken to have one mean free path λ, which isn't calculated. Correlations that make electrons heavier are left out.", "These are the figures of the magnetic order that is given, and can change much with that order.", "The remaining notes are on the crystal's structure and ground state.", "r²SCAN puts the magnetic metals Cr, Fe and Co too low in energy beside many of their compounds, so one that has been made can seem unstable, most of all where that element is among its competing phases.", "r²SCAN can give a metal moments that are too large, or that the real one lacks, and can choose the wrong order."], "structure": {"cell": {"a": 4.888, "c": 25.739}, "sites": [["V", "6c", 0, 0, 0.1673], ["V", "6c", 0, 0, 0.3516], ["V", "6c", 0, 0, 0.4558], ["V", "18h", 0.1652, 0.8348, 0.7411], ["Cr", "3a", 0, 0, 0]], "relaxed_in": "r²SCAN", "starting_structure": "a calculated one from the Open Quantum Materials Database"}, "values": {"plasma_frequency_eV": 2.48, "rms_fermi_velocity_1e5_m_per_s": 2.19, "resistivity_times_mean_free_path_1e-16_ohm_m2": 20.1, "lowest_plasma_frequency_eV": 2.41, "highest_plasma_frequency_eV": 2.63, "resistivity_times_mean_free_path_along_best_axis_1e-16_ohm_m2": 18.1, "resistivity_times_mean_free_path_along_worst_axis_1e-16_ohm_m2": 21.3, "spin_polarisation_of_current_percent": -8}, "ground_state": {"method": "r²SCAN", "program": "dft", "energy_above_hull_meV_per_atom": 90, "magnetic_order": "ferrimagnetic"}, "notes_on_the_results": {"notes": ["The plasma frequency is 2.41 eV in the ab plane and 2.63 along c, with a root mean square of 2.48.", "The resistivity times λ is 21.3 × 10⁻¹⁶ Ω m² in the ab plane and 18.1 along c, with a harmonic mean of 20.1.", "The mean plasma frequency is 1.68 eV for the majority spin and 1.83 eV for the minority spin, which add in squares. In these sums the two spins have 0.41 and 0.25 states per eV and atom, with root-mean-square velocities of 1.89 and 2.62 × 10⁵ m/s. With one relaxation time, the current's spin polarisation is 8%, in favour of the minority spin.", "The remaining notes are on the crystal's structure and ground state.", "Another structure of this formula, one from our own calculations in space group I4/m, lies 83 meV per atom below the crystal."]}, "run_times": {"this_property": ["r²SCAN single point with band energies, 14 runs (13 atoms, 500 k-points, spin-polarised): from 15 s (bands at 58 k-points) to 61 s (bands at 496 k-points) on 16 vCPUs, summing to 9.0 min.", "BoltzTraP2, band interpolation and Boltzmann transport, 5 runs (13 atoms): from 5 s (18 bands, 58 irreducible k-points) to 47 s (19 bands, 2,480 irreducible k-points) on 4 vCPUs (AMD EPYC), summing to 76 s.", "Together these used 2.5 vCPU-hours."]}}